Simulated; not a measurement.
{"formula": "Ba2(NO3)(OH)3", "space_group": "P-62m", "property": "band gap under pressure", "method": {"name": "r²SCAN, from cells of slightly less and more volume with the shape and atoms relaxed, at 0 K", "program": "dft", "known_error": "In our tests of r²SCAN on nine mostly stiff crystals without moments, the gap's dE/d ln V was on average 1.0 eV from the measured one and its dE/dP 7 meV per GPa, though a soft crystal's error per GPa can be many times that."}, "notes": ["The remaining notes are on the crystal's structure and ground state.", "The gap in r²SCAN is typically 20 to 30% too narrow, by our tests."], "structure": {"cell": {"a": 6.94, "c": 3.809}, "sites": [["Ba", "2c", "1/3", "2/3", 0], ["N", "1a", 0, 0, 0], ["H", "3g", 0.3092, 0, 0.5], ["O", "3f", 0.8194, 0, 0], ["O", "3g", 0.4484, 0, 0.5]], "relaxed_in": "r²SCAN", "starting_structure": "a measured one from the Crystallography Open Database"}, "values": {"gap_slope_with_pressure_meV_per_GPa": -90.7, "gap_slope_with_log_volume_eV": 4.49, "least_direct_gap_slope_with_log_volume_eV": 4.49, "hydrostatic_bulk_modulus_GPa": 49.5}, "ground_state": {"method": "r²SCAN", "program": "dft", "energy_above_hull_meV_per_atom": 0, "band_gap_eV": 3.24, "magnetic_order": "none"}, "notes_on_the_results": {"notes": ["With 2% less and more volume (steps of 0.02 in ln V), and the shape and atoms relaxed, the pressure changes by +1.04 and −0.94 GPa, which is a bulk modulus of 49.5 GPa. Each 1% of volume changes a by 0.34% and c by 0.33%.", "The r²SCAN gap changes by −91 meV when squeezed and by +89 meV when stretched, so dE/d ln V is 4.49 eV and dE/dP is −90.7 meV per GPa.", "The gap stays direct, so the least direct gap has nearly the same slope."]}, "run_times": {"this_property": ["r²SCAN relaxation in a fixed cell, 5 runs (12 atoms, 270 k-points): from 8 s (2 steps) to 12 s (4 steps) on 16 vCPUs (AMD EPYC), summing to 49 s.", "r²SCAN single point with band energies, 3 runs (12 atoms, 96 k-points, bands at 45 k-points): 14 to 15 s each on 4 vCPUs (AMD EPYC), summing to 44 s.", "Together these used 16 vCPU-minutes."]}}